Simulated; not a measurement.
{"formula": "Al19CrO30", "space_group": "P1", "property": "band gap", "method": {"name": "HSE06, without phonons or spin–orbit coupling", "program": "dft", "known_error": "In our tests on 44 magnetic insulators of 3d metals, HSE06 missed the measured gap, mostly an edge of absorption, by 0.7 eV on average, and was usually too wide."}, "notes": ["Whether the gap is direct is left open, since the calculated cell is nearly 5 copies of a smaller one, whose bands it folds together.", "Excitations within a partly filled d shell can absorb light far below this gap.", "The remaining notes are on the crystal's structure and ground state.", "r²SCAN+U can choose the wrong magnetic order, or give one to a crystal that really has none."], "caution": "The crystal's structure or ground state is in some doubt; see the notes after the results.", "values": {"band_gap_eV": 5.71, "gap_type": null, "least_direct_gap_eV": null, "sizes_of_the_largest_moments_within_atomic_spheres_μB": {"Cr": 2.42}}, "structure": {"cell": {"a": 4.771, "b": 5.141, "c": 19.774, "alpha": 85.64, "beta": 89.98, "gamma": 62.36}, "sites": [["Al", "1a", 0, 0, 0], ["Al", "1a", 0.0115, 0.9723, 0.857], ["Al", "1a", 0.0989, 0.7982, 0.2991], ["Al", "1a", 0.1137, 0.7684, 0.1588], ["Al", "1a", 0.1986, 0.598, 0.5979], ["Al", "1a", 0.2134, 0.5687, 0.4576], ["Al", "1a", 0.3126, 0.3681, 0.7563], ["Al", "1a", 0.3985, 0.1983, 0.1996], ["Al", "1a", 0.4147, 0.1693, 0.0596], ["Al", "1a", 0.4987, 0.9982, 0.4982], ["Al", "1a", 0.5133, 0.9687, 0.358], ["Al", "1a", 0.598, 0.8002, 0.7969], ["Al", "1a", 0.6133, 0.7686, 0.6566], ["Al", "1a", 0.6987, 0.5982, 0.0997], ["Al", "1a", 0.716, 0.5701, 0.9592], ["Al", "1a", 0.7986, 0.3982, 0.3987], ["Al", "1a", 0.8136, 0.3687, 0.2584], ["Al", "1a", 0.8985, 0.1979, 0.6976], ["Al", "1a", 0.9132, 0.1686, 0.5572], ["Cr", "1a", 0.2967, 0.4056, 0.8981], ["O", "1a", 0.0496, 0.2835, 0.478], ["O", "1a", 0.0724, 0.5447, 0.2403], ["O", "1a", 0.0786, 0.1446, 0.3398], ["O", "1a", 0.1331, 0.4225, 0.1184], ["O", "1a", 0.14, 0.022, 0.2178], ["O", "1a", 0.1581, 0.285, 0.9822], ["O", "1a", 0.2508, 0.8826, 0.0796], ["O", "1a", 0.2702, 0.1395, 0.8358], ["O", "1a", 0.2829, 0.7521, 0.9401], ["O", "1a", 0.3335, 0.0226, 0.715], ["O", "1a", 0.3384, 0.6253, 0.8142], ["O", "1a", 0.3621, 0.8833, 0.5774], ["O", "1a", 0.45, 0.483, 0.6772], ["O", "1a", 0.4723, 0.7446, 0.4394], ["O", "1a", 0.4785, 0.3444, 0.539], ["O", "1a", 0.5336, 0.6222, 0.3173], ["O", "1a", 0.5397, 0.2222, 0.4169], ["O", "1a", 0.5626, 0.4833, 0.1791], ["O", "1a", 0.6498, 0.0835, 0.2788], ["O", "1a", 0.6699, 0.3468, 0.0406], ["O", "1a", 0.6788, 0.945, 0.1405], ["O", "1a", 0.7408, 0.8243, 0.0179], ["O", "1a", 0.7509, 0.2208, 0.9178], ["O", "1a", 0.7611, 0.0844, 0.7772], ["O", "1a", 0.84, 0.6934, 0.8781], ["O", "1a", 0.8725, 0.9444, 0.6387], ["O", "1a", 0.878, 0.5453, 0.7384], ["O", "1a", 0.9334, 0.8222, 0.5165], ["O", "1a", 0.9393, 0.4225, 0.6161], ["O", "1a", 0.9622, 0.6835, 0.3784]], "relaxed_in": "r²SCAN+U (U = 1 eV on Cr)", "starting_structure": "a calculated one from the Materials Project"}, "ground_state": {"method": "r²SCAN+U", "program": "dft", "energy_above_hull_meV_per_atom": 5, "band_gap_eV": 4.14, "magnetic_order": "ferromagnetic", "kind_of_order_is_decided_in_this_method": false}, "notes_on_the_results": {"notes": ["The remaining notes are on the crystal's structure and ground state.", "The magnetic order is undecided, since the lowest states are too close to rank with confidence.", "The gap depends on the order: in r²SCAN+U and on the same k-points, another state, with opposed spins and no net moment, has a gap that is 0.10 eV wider."]}, "run_times": {"this_property": ["HSE06 single point with band energies (50 atoms, 16 k-points, bands at 6 k-points, spin-polarised): 3.5 min on 16 vCPUs (AMD EPYC)."]}}